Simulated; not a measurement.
{"film": "amorphous InGaZnO₄", "defect": "an oxygen vacancy", "method": "Plane-wave PAW DFT in VASP 6.6.1, with the potentials In_d, Ga_d_GW, Zn, O and H, at 450 eV, in a periodic amorphous cell of about 72 metal atoms, made self-consistent at the one k-point (¼, ¼, ¼). Each run begins with a rough one in PBEsol, which in a charged cell gives a BRMIX warning, as it starts from neutral atoms. Every run is a single point at a structure that r²SCAN relaxed in our DFT code, in a cell that a learned potential had quenched. A defect's structure is a minimum from a search about one site. It needn't be the lowest there, nor its charge the stable one. The cell has one defect for about 100 O, and a uniform background cancels any charge. Its O are matched to the perfect film's by the least movement, which also names any vacant site, and a distance from the defect is from the nearest of that site and its H. r²SCAN and LAK are meta-GGAs, and HSE06 is a screened hybrid. A quadrupole coupling, as NMR sees it, is C_Q = eQV_zz/h, where V_zz is the largest principal value in size of the electric field gradient at the nucleus, with the atoms at rest and no spin. η is that tensor's asymmetry, from 0 to 1, and near 1 the sign of C_Q means little. Q is 2.85783 for ²H, −25.58 for ¹⁷O, 772 for ¹¹⁵In, 107 for ⁷¹Ga and 122 for ⁶⁷Zn, in mb (Pyykkö, Mol. Phys. 116, 1328, 2018), the last good to 8%. The cores are frozen, so their polarisation is left out. The atoms described are any H, any hydroxyl's O, the nearest metal to any H on metal and, where electrons are trapped, the nearby metal or pair of metals whose spheres gain most s electrons in r²SCAN. Beside an H, those must also match the metals that hold the electrons in our DFT code. If that leaves no O or no metal, the most changed one is added, which is that within 4 Å whose 1s level the defect moves most, up or down. In, Ga and Zn count as bonded to O within 2.65, 2.35 and 2.5 Å, and to H within 2.45, 2.2 and 2.25, and H to O within 1.3.", "film's_making": "The film is modelled by 8 cubic, periodic and stoichiometric cells of 168 atoms, with no surface and no hydrogen of their own. A learned potential cooled each from a melt, at 10 K/ps from 1,900 to 700 K, at no pressure. r²SCAN relaxed the cells to zero pressure, though a cube keeps a shear stress of about 1 GPa, and aged them: it put a vacancy (neutral, and +2) or a proton at each O, or a hydride beside each metal atom, relaxed, undid that and relaxed again, and kept any form that was over 0.04 eV lower with no O–O or metal–metal bond. A wider search can still find lower ones. A sputtered or ALD film isn't made so, and its structure may differ.", "known_errors": "Against PySCF's r²SCAN with all electrons in 11 small molecules, the gradients at In, Ga and Zn were on average 10 to 12% too small with the usual potentials, and 2 to 4% with semicore ones, which free the next s and p shells. With either they were about 4% too small at O, and 3% too large at H. In four cells of amorphous InGaZnO₄, semicore potentials raised In's by 10%, Ga's by 9% and Zn's by 4%. No value here is corrected for that. In five defects' cells with the usual potentials, a cutoff of 600 eV or four k-points moved an element's in r²SCAN by under 1% on average. No larger cell was tried, and no second code has repeated a film.", "lab_check": "Against seven measured couplings of Zn, Ga and O in crystalline oxides and hydroxides, r²SCAN's median miss was 20%, which misses our bar of 15%, LAK's 20% and HSE06's 18%. r²SCAN's were 20 to 26% too small at three Ga, 43% at the one Zn, and up to 17% too large at three O. With semicore potentials, which we tried afterwards, its median miss was 18%. We found none at In or H, or in a film.", "series": "Quadrupole couplings: oxygen vacancies in amorphous InGaZnO₄", "cell": {"name": "cell 8, site 101", "atoms_with_no_defect": "In24 Ga24 Zn24 O96", "side_Å": 12.92, "film's_density_g/cm³": 5.84}, "charge": "+2", "metals_about_the_vacant_site_in_the_perfect_film": "InGaZn", "atoms_within_4_Å_of_the_defect_or_described_below,_by_their_numbers_in_this_cell,_xyz_in_Å": "the vacant site: 0.00 0.00 0.00; O 74: -0.03 -0.42 -1.50; In 11: -2.05 -0.33 -0.73; O 126: -1.58 -1.35 1.09; Ga 40: 1.07 -1.84 -1.16; Zn 59: 2.13 1.62 0.35; Zn 69: 0.12 -2.10 1.79; O 142: 2.42 0.81 -1.35; O 114: 1.36 -2.70 0.44; O 84: -2.55 1.70 -0.99; In 20: 1.04 0.79 -2.95; O 85: 0.93 2.91 1.08; O 164: -1.28 1.32 2.81; O 132: 0.81 -0.95 3.34; O 121: 0.07 2.58 -2.60; O 118: 0.03 -3.25 -1.93; O 115: 3.06 1.24 2.04; Zn 57: 0.00 2.73 2.76; O 150: -2.49 -1.77 -2.47; Ga 42: -0.78 -0.06 3.87", "about_this_form": ["The perfect film here is a lower form of the cell, to which the search for this defect led."], "nuclei": [{"nucleus": "¹⁷O of atom 150", "is": "the most changed O within 4 Å", "neighbours_(and_how_many_O_each_metal_has)": "Ga at 1.90 Å (4 O), In at 2.12 Å (5 O), In at 2.30 Å (5 O), In at 2.59 Å (6 O)", "from_the_defect_Å": 3.93, "in_the_perfect_film": "Ga at 1.83 Å (4 O), In at 2.07 Å (6 O), In at 2.13 Å (6 O)", "moved_from_there_Å": 0.7, "in_the_perfect_film_in_r²SCAN": {"C_Q_MHz": 5.86, "η": 0.22}, "C_Q_MHz": {"r²SCAN": 3.57, "LAK": 3.41, "HSE06": 3.69}, "η": {"r²SCAN": 0.86, "LAK": 0.92, "HSE06": 0.83}}, {"nucleus": "⁶⁷Zn of atom 59", "is": "the most changed metal within 4 Å", "neighbours": "O at 1.91, 1.91, 1.97 and 2.39 Å; nearest metal Ga at 2.84 Å", "from_the_defect_Å": 2.69, "in_the_perfect_film": "O at 1.96, 1.98, 1.98 and 2.07 Å; nearest metal Ga at 3.22 Å", "moved_from_there_Å": 0.72, "in_the_perfect_film_in_r²SCAN": {"C_Q_MHz": 18.6, "η": 0.78}, "C_Q_MHz": {"r²SCAN": 40.0, "LAK": 40.8, "HSE06": 40.7}, "η": {"r²SCAN": 0.52, "LAK": 0.5, "HSE06": 0.56}}], "other_atoms_within_4_Å": {"columns": "the atom (and its neighbours), its distance from the defect in Å, C_Q in MHz in the perfect film in r²SCAN, the same here in r²SCAN, LAK and HSE06, and η here in r²SCAN", "rows": ["O 74 (In2Ga) 1.56 4.30 6.14 5.75 6.36 0.49", "In 11 (5 O, was 6 O) 2.20 -188 189 188 202 0.56", "O 126 (InGaZn, was InGa2Zn) 2.34 2.74 6.07 5.62 6.30 0.32", "Ga 40 (4 O) 2.43 27.0 -20.6 -20.7 -21.5 0.73", "Zn 69 (4 O) 2.76 -20.3 19.2 19.6 19.4 0.58", "O 142 (InGaZn) 2.89 4.50 3.91 3.62 4.06 0.51", "O 114 (In2GaZn) 3.06 -2.85 3.27 3.06 3.32 0.62", "O 84 (InGaZn) 3.22 5.62 5.92 5.44 6.16 0.92", "In 20 (5 O) 3.23 -126 -225 -223 -237 0.64", "O 85 (GaZn2) 3.25 3.37 4.34 3.97 4.54 0.65", "O 164 (GaZn2, was InGaZn2) 3.36 -1.76 5.26 4.94 5.42 0.27", "O 132 (GaZn3) 3.56 2.56 3.22 3.00 3.36 0.62", "O 121 (InGaZn, was InGaZn2) 3.67 3.68 5.13 4.67 5.39 0.37", "O 118 (In2Ga2, was InGa2) 3.78 -5.08 -2.59 -2.48 -2.66 0.71", "O 115 (InZn3) 3.88 0.63 -1.27 -1.16 -1.35 0.65", "Zn 57 (4 O, was 5 O) 3.88 16.8 31.6 32.1 31.8 0.36", "Ga 42 (4 O, was 5 O) 3.95 15.5 -13.6 -13.6 -14.3 0.41"]}, "run_times": ["r²SCAN ground state, with core levels and field gradients, in VASP, 2 runs (167 to 168 atoms): 454 to 527 s each on 16 vCPUs (Intel Xeon).", "LAK ground state, with core levels and field gradients, in VASP (167 atoms): 795 s on 16 vCPUs (AMD EPYC).", "HSE06 ground state, with core levels and field gradients, in VASP (167 atoms): 3,046 s on 16 vCPUs (Intel Xeon)."]}